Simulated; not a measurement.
{"formula": "Rb3Np2PuTe6", "space_group": "P-31m", "property": "refractive index and optical absorption", "method": {"name": "r²SCAN+rVV10 by independent particles, moved to HSE06's gap, without excitons, local fields, phonons or spin–orbit coupling", "program": "dft", "known_error": "We have no test on magnets, and in our tests on 54 other crystals with direct gaps over 1.2 eV, it missed the refractive index measured below the gap by 3% on average."}, "notes": ["Spin–orbit coupling, which is left out, splits a partly filled f shell, and may change the gap and this spectrum markedly.", "The onsets share the error of HSE06's gap. We have no test on such magnets, and in our tests on four magnetic dioxides of actinides HSE06 missed the measured gap by 0.3 eV on average.", "The remaining notes are on the crystal's structure and ground state.", "A partly filled 5f shell has several states in r²SCAN, and a calculation can end in one that is up to 0.1 eV per atom above the lowest, with another gap and another ranking of the magnetic orders.", "The ground state's moments on neptunium and plutonium are the spins alone, without the orbital moments that spin–orbit coupling brings. The real moments on neptunium and plutonium, and their order, may be quite different, or they may vanish.", "With moments on an open 5f shell, the gap in r²SCAN+rVV10 was typically one to two thirds of HSE06's in our tests, both without spin–orbit coupling, which may narrow them.", "r²SCAN+rVV10 can choose the wrong magnetic order, or give one to a crystal that really has none."], "caution": "Some of these results are doubtful; see the notes after them.", "values": {"refractive_index_at_long_wavelengths": 2.37, "electronic_permittivity": 5.63, "refractive_index_at_589_nm": 2.68, "refractive_index_at_589_nm_by_polarisation": {"across c": 2.83, "along c": 2.35}, "birefringence_at_long_wavelengths": 0.224, "birefringence_at_589_nm": 0.493, "abbe_number": null, "onset_of_direct_absorption_at_1_per_μm_eV": 2.2, "onset_above_band_gap_eV": 0.24, "onset_of_direct_absorption_at_10_per_μm_eV": 2.31, "direct_absorption_at_589_nm_per_μm": 0.16, "efficiency_of_an_ideal_solar_cell_0.5_μm_thick_by_direct_absorption_percent": 15.3}, "structure": {"cell": {"a": 7.923, "c": 8.655}, "sites": [["Rb", "1a", 0, 0, 0], ["Rb", "2c", "1/3", "2/3", 0], ["Np", "2d", "1/3", "2/3", 0.5], ["Pu", "1b", 0, 0, 0.5], ["Te", "6k", 0.3326, 0, 0.2961]], "relaxed_in": "r²SCAN+rVV10", "starting_structure": "a calculated one from the Alexandria database"}, "ground_state": {"method": "r²SCAN+rVV10", "program": "dft", "energy_above_hull_meV_per_atom": 31, "magnetic_order": "antiferromagnetic"}, "notes_on_the_results": {"notes": ["Every transition is moved up by 1.32 eV, which makes the least direct gap 2.01 eV, as in HSE06. The band gap in HSE06 is 1.96 eV, and without phonons nothing is absorbed between the two.", "The transition across r²SCAN+rVV10's least direct gap is forbidden or nearly so: its Kane energy 2|p|²/m is under 0.01 eV. The first transition at that point whose mean Kane energy is 1 eV or more lies 1.94 eV higher.", "Some polarisation reaches 1 per μm at 2.16 eV, and at 3.02 eV all of them do, a spread of 0.85 eV. By axis, it is first reached at 2.18 eV across c and 2.95 eV along c. In between, the strongest absorption falls back to 0.14 per μm, at 2.65 eV.", "Up to 9 eV, the mean ε₂, smoothed by 0.1 eV, has peaks of 1.4 at 2.4 eV, 3.8 at 3.2 eV and 8.6 at 6.9 eV.", "Light of 589 nm lies above the direct gap, so the index there is the real part of a complex one, which we haven't tested and which can change fast with the wavelength. The mean index doesn't rise from 656 nm to 486, where it is 2.57 and 2.48, so it has no Abbe number.", "Sunlight (AM1.5G) offers 15.5 mA/cm² above the band gap of 1.96 eV, of which a film 500 nm thick on a mirror, with no reflection at its front, absorbs 10.1. With only the radiative loss of a perfect absorber with that gap, a film's efficiency would be 15.3%. That is as uncertain as the absorption near the edge.", "The shift exceeds the gap that it corrects, so the strength of the absorption near the edge is uncertain. Where that absorption is strong, the index is uncertain too, even at long wavelengths. In a magnet one shift for all transitions is crude, and those within an ion's own shell, which colour many such crystals, are missing. Its magnetic order, with its orbitals, has less symmetry than the given structure, and so adds to any difference between polarisations. Domains, or warmth, would average that part out. With Np and Pu, spin–orbit coupling could lower the edge by anything from almost nothing to about 1.2 eV, and no value from this spectrum is corrected for that. If p, d or f levels of Np, Pu and Te form a band edge, spin–orbit coupling mixes them, which can brighten a weak or forbidden transition, though not one that parity forbids, and can shrink the spread between polarisations. r²SCAN+rVV10 misplaces the f levels of Np and Pu, so the transitions from or to them are unreliable.", "The order of its spins splits polarisations that the given structure makes alike, so the spread of the onsets is unsure, and the birefringence may owe something to that order.", "The remaining notes are on the crystal's structure and ground state.", "In its magnetic order, a distortion strains the crystal by up to 0.6% and shifts atoms by up to 0.01 Å, which is averaged out in the structure that is given.", "The ground state's band edges weren't searched for again with spin–orbit coupling, so its gap with that may be too wide."]}, "run_times": {"this_property": ["HSE06 single point with band energies, 2 runs (24 atoms, 6 k-points, bands at 6 k-points, spin-polarised): 24 to 65 min each on 32 vCPUs (Intel Xeon).", "PBEsol+U single point, with its SCF unconverged (24 atoms, 4 k-points, spin-polarised): 4.1 min on 4 vCPUs (Intel Xeon).", "PBEsol+U single point, 2 runs (24 atoms, 4 k-points, spin-polarised): 76 s to 22 min each on 4 vCPUs (Intel Xeon).", "PBEsol+U single point (24 atoms, 4 k-points, spin-polarised): 94 s on 16 vCPUs (AMD EPYC).", "PBEsol+U search for the lowest filling of the orbitals (24 atoms, 4 k-points, spin-polarised, light settings): 18 min on 16 vCPUs (Intel Xeon).", "r²SCAN+rVV10 single point with independent-particle optics, 2 runs (24 atoms, 48 k-points, spin-polarised): 14 min (1 k-point for the optics, 114 empty bands) and 1.8 h (229 empty bands, k·p interpolation between the k-points) on 32 vCPUs (Intel Xeon).", "Together these used 119 vCPU-hours."]}}